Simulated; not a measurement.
{"formula": "Rb2TiI4Br2", "space_group": "C2/m", "property": "band gap", "method": {"name": "HSE06, without phonons or spin–orbit coupling, but for the values that name the coupling", "program": "dft", "known_error": "We have no test on such crystals, and in our tests on other compounds of early transition metals HSE06 was usually wider than the measured gap, mostly an edge of absorption, by 0.4 to 1.0 eV."}, "notes": ["HSE06's band edges were sought on its k-mesh, at points where the ground state's bands lie at or near their edges, and where its own levels pointed to a narrower gap. So a place that symmetry doesn't fix is usually taken from those bands, and is only rough.", "The change that spin–orbit coupling makes to the gap is from HSE06 made self-consistent with it.", "Coordinates of k are in the reciprocal axes of the conventional cell."], "values": {"band_gap_eV": 1.9, "gap_type": "indirect", "valence_top_at": "near k = (0.27, 0, 0.28)", "conduction_bottom_at": "zone-boundary point k = (1, 0, −0.5)", "least_direct_gap_eV": 1.94, "least_direct_gap_at": "near k = (0.33, 0, 0.33)", "band_gap_with_spin_orbit_eV": 1.74, "gap_type_with_spin_orbit": "indirect, but nearly direct", "least_direct_gap_with_spin_orbit_eV": 1.76}, "structure": {"cell": {"a": 12.873, "b": 7.915, "c": 6.491, "beta": 96.91}, "sites": [["Rb", "4i", 0.3451, 0, 0.7136], ["Ti", "2a", 0, 0, 0], ["I", "8j", 0.1008, 0.248, 0.7954], ["Br", "4i", 0.1465, 0, 0.2832]], "relaxed_in": "r²SCAN+rVV10", "starting_structure": "a calculated one from the Alexandria database"}, "ground_state": {"method": "r²SCAN+rVV10", "program": "dft", "energy_above_hull_meV_per_atom": 22, "band_gap_eV": 1.16, "band_gap_with_spin_orbit_eV": 1.04, "magnetic_order": "none"}, "run_times": {"this_property": ["HSE06 single point with band energies, 2 runs (9 atoms): 23 s (18 k-points, bands at 3 k-points) and 40 s (50 k-points, bands at 7 k-points) on 16 vCPUs (Intel Xeon).", "HSE06+SOC single point with band energies (9 atoms, 18 k-points, bands at 3 k-points): 1.9 min on 16 vCPUs (Intel Xeon).", "Together these used 47 vCPU-minutes."]}}